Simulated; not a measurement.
{"formula": "Mg2TaAlB8", "space_group": "P6/mmm", "property": "electric field gradients and quadrupole couplings", "method": {"name": "r²SCAN", "program": "dft", "known_error": "In our tests on 74 crystals, 83 quadrupole couplings of various elements lay typically 10% from the measured ones, and within 25% four times in five, though small ones can be far off."}, "notes": ["The gradients are for atoms at rest. Vzz is the tensor's principal value of largest size. A coupling is the size of eQVzz/h, for the isotope's tabulated quadrupole moment Q (Stone, IAEA, INDC(NDS)-0833, 2021). A site's number counts its element's sites in the structure's order.", "Spin–orbit coupling is left out, which can move the gradients at and beside Ta. In our tests it moved some heavy elements' by next to nothing, and Bi's in Bi₂Se₃ by over half."], "caution": "Some of these results are doubtful; see the notes after them.", "values": {"sites": {"Mg": {"Vzz_1e21_V_per_m2": 0.13, "asymmetry": 0.0, "isotope": "25Mg", "quadrupole_coupling_size_MHz": 0.614, "highest_NQR_line_MHz": 0.184}, "Ta": {"Vzz_1e21_V_per_m2": 9.69, "asymmetry": 0.0, "isotope": "181Ta", "quadrupole_coupling_size_MHz": 743, "highest_NQR_line_MHz": 159}, "Al": {"Vzz_1e21_V_per_m2": 0.12, "asymmetry": 0.0, "Vzz_axis": "along c", "isotope": "27Al", "quadrupole_coupling_size_MHz": 0.442, "highest_NQR_line_MHz": 0.133}, "B1": {"Vzz_1e21_V_per_m2": 0.73, "asymmetry": 0.0, "isotope": "11B", "quadrupole_coupling_size_MHz": 0.719, "highest_NQR_line_MHz": 0.36}, "B2": {"Vzz_1e21_V_per_m2": 1.28, "asymmetry": 0.0, "isotope": "11B", "quadrupole_coupling_size_MHz": 1.26, "highest_NQR_line_MHz": 0.63}}}, "structure": {"cell": {"a": 3.034, "c": 13.741}, "sites": [["Mg", "2e", 0, 0, 0.2567], ["Ta", "1a", 0, 0, 0], ["Al", "1b", 0, 0, 0.5], ["B", "4h", "1/3", "2/3", 0.124], ["B", "4h", "1/3", "2/3", 0.3854]], "relaxed_in": "r²SCAN", "starting_structure": "a calculated one, made by putting other elements into a structure from the Materials Project or the Crystallography Open Database and relaxing it with the learned potential PET-OMat"}, "ground_state": {"method": "r²SCAN", "program": "dft", "energy_above_hull_meV_per_atom": 15, "magnetic_order": "none"}, "notes_on_the_results": {"notes": ["By Löwdin's projections, Al's p orbital along the axis of Vzz holds 0.44 electrons, and the two across it 0.49 each on average. These counts move charge from anions to cations, so they compare only between sites with like neighbours, and to about 0.03 electron. In our tests an imbalance of under 0.2 electron followed the gradient poorly.", "At Mg, Ta, B1 and B2, a coarser mesh of k-points may change the gradient by up to a quarter, or by 0.04 × 10²¹ V/m² where it is small."]}, "run_times": {"this_property": ["r²SCAN single point with electric field gradients (12 atoms, 2,205 k-points): 5 s on 16 vCPUs (AMD EPYC).", "r²SCAN single point with electric field gradients (12 atoms, 1,024 k-points): 9 s on 4 vCPUs (AMD EPYC).", "r²SCAN single point (12 atoms, 1,024 k-points): 12 s on 4 vCPUs (AMD EPYC).", "Together these used 2.7 vCPU-minutes."]}}